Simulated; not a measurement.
{"formula": "Sr3AuGa", "space_group": "C2/m", "property": "magnetic ground state among collinear orders", "method": {"name": "r²SCAN", "program": "dft", "known_error": "On metals with no moment on V to Ni or in an f shell in our tests, it told rightly whether a magnet has a net moment or is an antiferromagnet in 4 of 7, gave moments to 7 of 18 that have no magnetic order, and made weak magnets' moments several times too large. Its competing phases and elements may have used any of our builds. Put on one zero, their energies agreed within 0.13 meV per atom in nine of ten, but about one magnetic run in fifty ended in another state."}, "notes": ["The moments are spins alone, and a site's is that within a sphere whose radius is about 0.4 of its atom's shortest bond.", "A label such as Sr3 counts that element's sites, in the structure's order.", "The values with spin–orbit coupling rest on a further run, with no atom moved and the spins started along c. All the others leave it out.", "The polarisation is averaged over about 0.1 eV."], "caution": "Some of these results are doubtful; see the notes after them.", "structure": {"cell": {"a": 22.516, "b": 4.303, "c": 7.516, "beta": 99.71}, "sites": [["Sr", "4i", 0.0111, 0, 0.2415], ["Sr", "4i", 0.1796, 0, 0.1309], ["Sr", "4i", 0.3614, 0, 0.3599], ["Au", "4i", 0.4282, 0, 0.0009], ["Ga", "4i", 0.2415, 0, 0.5815]], "relaxed_in": "r²SCAN", "starting_structure": "a calculated one from the Alexandria database"}, "values": {"magnetic_order": "ferromagnetic", "kind_of_order_is_decided_in_this_method": false, "net_moment_μB_per_formula_unit": 0.33, "magnetisation_T": 0.021, "site_moments_μB": {"Sr3": 0.03}, "spin_polarisation_at_fermi_level_percent": 11, "with_spin_orbit": {"net_spin_moment_μB_per_formula_unit": 0.34}, "without_it_on_the_same_k_points": {"net_spin_moment_μB_per_formula_unit": 0.44}, "list_of_orders": [{"order": "parallel spins", "energy_meV_per_magnetic_atom": 0}, {"order": "no moments", "energy_meV_per_magnetic_atom": 6.1}]}, "ground_state": {"method": "r²SCAN", "program": "dft", "energy_above_hull_meV_per_atom": 66}, "notes_on_the_results": {"notes": ["By their coarse meshes of k-points, the list's energies can be several meV off.", "The magnetic order is undecided, since no order with opposed spins was tried. The values are for parallel spins. DFT often gives a metal weak moments that the real one lacks, so this one's may not be real.", "This is the lowest state found from two collinear starts. The list's distances and energies, per magnetic atom, are from rougher runs with fewer k-points, on the structure relaxed from parallel spins. With the two compared states relaxed and with the full k-points, the best other state lies 5.0 meV per magnetic atom higher. Most of the moment lies outside the spheres of the atoms that count as magnetic, so these energies aren't couplings between those atoms' spins. The atoms that count as magnetic here are 2/3 of the Sr.", "Its states at the Fermi level have no value with spin–orbit coupling, since the ground state and the further runs with it and without it don't all have the same net moment, which may or may not be the coupling's doing."]}}